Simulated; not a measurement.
{"formula": "Ba2CaTe3", "space_group": "Fddd", "property": "orbital make-up of the electronic states", "method": {"name": "r²SCAN+rVV10, with Löwdin's projections of the states", "program": "our DFT code", "known_error": "In our tests on 61 crystals, our DFT code and VASP agreed within 0.05 eV on a centre and 1 point on a share nine times in ten, but another choice of orbitals often changes a share by 10 to 60% of itself, and typically moves a centre by 0.1 eV, or by 0.3 for an early metal's d and 0.7 for a metal's p."}, "notes": ["Our DFT code projects the states on free atoms' orbitals, made orthogonal by Löwdin's method, and our own script averages over energy, so counts and shares are approximate.", "A shell's centre is the mean energy of the middle 80% of its filled states, over all its element's atoms, and its marks are the means around their 10% and 90% points. Its count includes its share of the bonds, so a formally empty shell has one too.", "Energies are from the valence-band top, and states are counted down to −17 eV. A shell may have gaps between its marks, so its centre is a mean and needn't be a level. Weight in a distant band can pull a mark far out, and the centre too.", "The shares of the highest filled and the lowest empty state are means over any states that are degenerate with them. Those within 0.3 eV can differ, since a flatter band nearby can outweigh that state.", "The rest of the states lies in shells that aren't named, such as most elements' outer s, or in no orbital, as between the atoms. Most metals' empty p shells aren't projected on, so their neighbours' counts and shares take in part of that weight.", "The empty d shells of Ba and Ca are projected on for the shares, and not for the counts.", "The d shells of Ba and Ca are wide enough to take in part of the neighbours' states, so their weight in the filled states can be too high.", "These states are calculated without spin–orbit coupling, which would split Ba 5p and Te 5p.", "The remaining notes are on the crystal's structure and ground state.", "The gap in r²SCAN+rVV10 is typically 20 to 30% too narrow, by our tests.", "With spin–orbit coupling a gap in r²SCAN+rVV10 is usually too narrow, so it needn't be nearer the real one than the gap without."], "caution": "The crystal's structure or ground state is in some doubt; see the notes after the results.", "values": {"filled_shells": {"Ba 5p": {"electrons_per_atom": 6.0, "centre_eV": -12.64, "lower_mark_eV": -12.9, "upper_mark_eV": -12.1}, "Te 5s": {"electrons_per_atom": 1.9, "centre_eV": -9.52, "lower_mark_eV": -10.3, "upper_mark_eV": -9.3}, "Te 5p": {"electrons_per_atom": 5.4, "centre_eV": -1.18, "lower_mark_eV": -2.1, "upper_mark_eV": -0.5}}, "shares_within_0.3_eV_of_the_valence_band_top_percent": {"Te 5p": 91, "Ba 5d": 5, "Ca 3d": 2, "the rest": 2}, "shares_within_0.3_eV_of_the_conduction_band_bottom_percent": {"Ba 5d": 75, "Ca 3d": 18, "Te 5p": 3, "the rest": 4}, "shares_of_the_highest_filled_state_percent": {"Te 5p": 97, "the rest": 2}, "shares_of_the_lowest_empty_state_percent": {"Ba 5d": 78, "Ca 3d": 19, "the rest": 3}}, "structure": {"origin_choice": 2, "cell": {"a": 9.608, "b": 13.616, "c": 28.826}, "sites": [["Ba", "16g", 0.125, 0.125, 0.0431], ["Ba", "16g", 0.125, 0.125, 0.3731], ["Ca", "16g", 0.125, 0.125, 0.5412], ["Te", "16e", 0.3948, 0.125, 0.125], ["Te", "32h", 0.1152, 0.3663, 0.7119]], "relaxed_in": "r²SCAN+rVV10", "starting_structure": "a calculated one from the Alexandria database"}, "ground_state": {"method": "r²SCAN+rVV10", "program": "our DFT code", "energy_above_hull_meV_per_atom": 32, "magnetic_order": "none"}, "notes_on_the_results": {"notes": ["The highest energy at which Ba 5p holds most of the states is −12.46 eV, and the next band begins 2.35 eV above that.", "The remaining notes are on the crystal's structure and ground state.", "Another structure of this formula, one from OQMD in space group P-3m1, lies 7 meV per atom below the crystal.", "The ground state's band edges weren't searched for again with spin–orbit coupling, so its gap with that may be too wide."]}, "run_times": {"this_property": ["Our DFT code, r²SCAN+rVV10 single point with density of states, 2 runs (24 atoms, 4×4×4 k-mesh, 8×8×8 k-mesh for the density of states): 2.7 to 2.8 min each on 16 vCPUs (AMD EPYC).", "Of these, the runs added for the analysis of the shells (methods run: r²SCAN+rVV10) used 45 vCPU-minutes.", "Of these, the runs added for the analysis of the band edges (methods run: r²SCAN+rVV10) used 43 vCPU-minutes.", "A calculation may also rest on runs that weren't added for it."]}}